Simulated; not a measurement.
{"formula": "Zn2Si2AsP3", "space_group": "C2", "property": "surface energy and band edges", "of": {"face": "(1 0 0)", "termination": "half a plane of P, with ZnSi at 1.29 Å beneath it as cut"}, "method": {"name": "r²SCAN on a slab, with HSE06 for the band edges that are marked so", "program": "dft", "known_error": "In our tests on ten faces, ionisation energies were on average 0.4 eV off in HSE06 and 0.8 in r²SCAN, and up to 1.1 and 1.7 too low (MgO), and seven faces' affinities 0.3 and 0.4 eV off on average, and up to 0.9 and 1.2; the surface energy is untested."}, "notes": ["The band edges are the crystal's own, and leave out the face's states in the gap.", "The cut leaves half of one plane on each side, and a face that ends in a whole plane can have very different values.", "The cut breaks 6.8 Si–P (2.26 to 2.27 Å) and 6.8 Zn–P (2.37 Å) bonds per nm², for the two new faces together.", "The slab is bare and stoichiometric. A learned potential (PET-OMat) chose its cut and starting positions, from which r²SCAN relaxed it, with its middle held. A reconstruction may have been missed.", "The remaining notes are on the crystal's structure and ground state.", "The gap in r²SCAN is typically 20 to 30% too narrow, by our tests."], "caution": "Some of these results are doubtful; see the notes after them.", "values": {"surface_energy_J_per_m2": 1.25, "ionisation_energy_eV": 5.81, "electron_affinity_eV": 4.32, "ionisation_energy_hse06_eV": 6.07, "electron_affinity_hse06_eV": 4.18, "gap_at_face_eV": 0.88, "filled_surface_states_above_valence_top_eV": 0.12, "empty_surface_states_below_conduction_bottom_eV": 0.49, "tensile_surface_stress_averaged_over_directions_N_per_m": 1.2, "outer_atoms_move_out_from_slab_middle_A": {"P": 0.07}}, "structure": {"cell": {"a": 11.868, "b": 5.424, "c": 5.442, "beta": 116.99}, "sites": [["Zn", "4c", 0.1287, 0, 0.8703], ["Si", "4c", 0.1268, 0.5136, 0.3822], ["As", "2a", 0, 0.2696, 0], ["P", "2b", 0, 0.7427, 0.5], ["P", "4c", 0.2499, 0.7595, 0.268]], "relaxed_in": "r²SCAN", "starting_structure": "a calculated one from the Materials Project", "slab": {"atoms": 64, "thickness_A": 21.2, "surface_cell": {"a": 5.42, "b": 10.88, "gamma": 90.0}}}, "ground_state": {"method": "r²SCAN", "program": "dft", "energy_above_hull_meV_per_atom": 4, "magnetic_order": "none"}, "notes_on_the_results": {"notes": ["Relaxing forms new P–P bonds of 2.29 Å.", "Another cut of this face gives 1.16 J/m², as the mean of its two sides.", "Another cut of this face, which the learned potential puts about as low or lower, wasn't calculated to the end or failed a check."]}, "run_times": {"this_property": ["The learned potential PET-OMat, first guess at the structure, which DFT may not use (8 atoms): 11 s on 4 vCPUs (AMD EPYC).", "The learned potential PET-OMat, screening and relaxations of candidate slabs, 3 runs (at most 128 atoms): from 43 s (1 face) to 4.5 min (15 faces) on 16 vCPUs, summing to 6.0 min.", "r²SCAN single point, 22 runs: from 13 s (48 atoms, 6 k-points, cell with vacuum) to 2.2 min (32 atoms, 100 k-points, cell with vacuum) on 16 vCPUs (AMD EPYC), summing to 17 min.", "r²SCAN single point, 8 runs: from 14 s (8 atoms, 80 k-points) to 32 s (24 atoms, 16 k-points, cell with vacuum) on 4 vCPUs, summing to 2.9 min.", "r²SCAN relaxation in a fixed cell, 2 runs (24 atoms, 9 k-points, cell with vacuum): 44 s (5 steps) and 55 s (4 steps) on 4 vCPUs (Intel Xeon).", "r²SCAN relaxation in a fixed cell, 8 runs (cell with vacuum): from 28 s (40 atoms, 9 k-points, 5 steps) to 89 s (64 atoms, 15 k-points, 5 steps) on 16 vCPUs (AMD EPYC), summing to 6.6 min.", "r²SCAN single point with band energies, 5 runs (cell with vacuum): from 48 s (40 atoms, 16 k-points, bands at 20 k-points) to 2.4 min (64 atoms, 18 k-points, bands at 22 k-points) on 16 vCPUs (AMD EPYC), summing to 8.2 min.", "r²SCAN single point with band energies, 2 runs (8 atoms, bands at 1 k-point): 8 s (48 k-points) and 13 s (5×5×5 k-mesh) on 4 vCPUs (AMD EPYC).", "HSE06 single point with band energies (8 atoms, 5×5×5 k-mesh, bands at 3 k-points): 33 s on 16 vCPUs (AMD EPYC).", "HSE06 single point, 5 runs (cell with vacuum): from 1.8 min (24 atoms, 4 k-points) to 30 min (48 atoms, 6 k-points) on 16 vCPUs (AMD EPYC), summing to 78 min.", "Together these used 32 vCPU-hours.", "These runs were for 6 cuts of its faces together."]}}